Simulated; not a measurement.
{"series": "Core levels after adsorption of the hydrides of group 15 on bare GaAs(110)", "what_changes": "the element", "about": "These values are gathered from the members' own records, and the series may have further members that aren't given here. A pair of members is compared in the methods that have both. The methods disagree on it if two put it in opposite orders, each by more than any stated margin, and it's otherwise too close to tell if one is within that margin. Signs are counted likewise. A percentage is null where the mean size is within the margin. Agreement between methods doesn't show that they're right.", "quantities": [{"quantity": "shift of the named atom's line from the free molecule's, in eV", "methods_and_checks": ["Plane-wave PAW DFT in VASP 6.6.1, as the difference of total energies with and without a core hole, corrected on a surface for the hole's periodic images. Each functional takes the same structure, which r²SCAN+rVV10 in our DFT code relaxed, mostly from a learned potential's proposal. Each element's binding energies are tied to one measured line, so the functionals' agreement on their size shows little, and it's their changes between members that test them. The runs have a frozen core, and on our test molecules r²SCAN's 2p shifts of Al, Si, P and S were on average 6 to 7% larger than all-electron PySCF's, by up to 0.6 eV, and some metals' were off by as large a share or more. A small shift whose initial- and final-state parts nearly cancel can be off by a larger one. A member with unlike atoms of an element gives the sort that its note names. Unless the quantity names an element, that atom can be of another element from one member to the next, as the one that binds comes first. Outside metals each face has its own zero, its vacuum level, so a change of binding energy between faces includes that of their potentials, and spectra wouldn't show it as it stands. Members can differ in their site and coverage, and their own records have the known errors."], "members": [{"member": "NH3", "note": "1s of N in NH3, bonded to 3 H, and to Ga of the surface; counted from free NH3's N bonded to 3 H; its sort is unchecked against measurements", "r²SCAN": -0.12, "HSE06": -0.12, "PBEsol": -0.26}, {"member": "PH3", "note": "2p3/2 of P in PH3, bonded to 3 H, and to Ga of the surface; counted from free PH3's P bonded to 3 H; its sort is unchecked against measurements", "r²SCAN": -0.62, "HSE06": -0.61, "PBEsol": -0.78}, {"member": "AsH3", "note": "3d5/2 of As in AsH3, bonded to 3 H, and to Ga of the surface; counted from free AsH3's As bonded to 3 H; its sort is unchecked against measurements", "r²SCAN": -0.79, "HSE06": -0.78, "PBEsol": -0.93}], "agreement": {"margin": 0.1, "all methods": {"on_each_member's_sign": {"agree": 3, "disagree": 0}, "on_each_pair's_order": {"agree": 3, "disagree": 0}}, "HSE06 against r²SCAN": {"on_each_member's_sign": {"agree": 3, "disagree": 0}, "on_each_pair's_order": {"agree": 3, "disagree": 0}, "mean_difference": 0.00667, "mean_absolute_difference_as_percent_of_the_mean_size": 1.3, "mean_absolute_difference_in_changes_between_members_as_percent_of_their_mean_size": 1.5}, "PBEsol against r²SCAN": {"on_each_member's_sign": {"agree": 3, "disagree": 0}, "on_each_pair's_order": {"agree": 3, "disagree": 0}, "mean_difference": -0.147, "mean_absolute_difference_as_percent_of_the_mean_size": 28.8, "mean_absolute_difference_in_changes_between_members_as_percent_of_their_mean_size": 3.0}}}, {"quantity": "shift from the substrate's own line, of a surface atom that the species has changed, in eV", "methods_and_checks": ["Plane-wave PAW DFT in VASP 6.6.1, as the difference of total energies with and without a core hole, corrected on a surface for the hole's periodic images. Each functional takes the same structure, which r²SCAN+rVV10 in our DFT code relaxed, mostly from a learned potential's proposal. Each element's binding energies are tied to one measured line, so the functionals' agreement on their size shows little, and it's their changes between members that test them. The runs have a frozen core, and on our test molecules r²SCAN's 2p shifts of Al, Si, P and S were on average 6 to 7% larger than all-electron PySCF's, by up to 0.6 eV, and some metals' were off by as large a share or more. A small shift whose initial- and final-state parts nearly cancel can be off by a larger one. A member with unlike atoms of an element gives the sort that its note names. Unless the quantity names an element, that atom can be of another element from one member to the next, as the one that binds comes first. Outside metals each face has its own zero, its vacuum level, so a change of binding energy between faces includes that of their potentials, and spectra wouldn't show it as it stands. Members can differ in their site and coverage, and their own records have the known errors."], "members": [{"member": "NH3", "note": "2p3/2 of surface Ga bonded to 3 As, and to N of the species; its sort is unchecked against measurements", "r²SCAN": 0.08, "HSE06": 0.08, "PBEsol": 0.08}, {"member": "PH3", "note": "2p3/2 of surface Ga bonded to 3 As, and to P of the species; its sort is unchecked against measurements", "r²SCAN": 0.11, "HSE06": 0.11, "PBEsol": 0.12}, {"member": "AsH3", "note": "2p3/2 of surface Ga bonded to 3 As, and to As of the species; its sort is unchecked against measurements", "r²SCAN": 0.17, "HSE06": 0.17, "PBEsol": 0.17}], "agreement": {"margin": 0.1, "all methods": {"on_each_member's_sign": {"agree": 2, "disagree": 0, "too_close_to_tell": 1}, "on_each_pair's_order": {"agree": 0, "disagree": 0, "too_close_to_tell": 3}}, "HSE06 against r²SCAN": {"on_each_member's_sign": {"agree": 2, "disagree": 0, "too_close_to_tell": 1}, "on_each_pair's_order": {"agree": 0, "disagree": 0, "too_close_to_tell": 3}, "mean_difference": 0.0, "mean_absolute_difference_as_percent_of_the_mean_size": 0.0, "mean_absolute_difference_in_changes_between_members_as_percent_of_their_mean_size": null}, "PBEsol against r²SCAN": {"on_each_member's_sign": {"agree": 2, "disagree": 0, "too_close_to_tell": 1}, "on_each_pair's_order": {"agree": 0, "disagree": 0, "too_close_to_tell": 3}, "mean_difference": 0.00333, "mean_absolute_difference_as_percent_of_the_mean_size": 2.8, "mean_absolute_difference_in_changes_between_members_as_percent_of_their_mean_size": null}}}]}